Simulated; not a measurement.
{"formula": "Rh2Al", "space_group": "Cmcm", "property": "plasma frequency and Fermi velocity", "method": {"name": "r²SCAN", "program": "The DFT code and BoltzTraP2 26.3.1", "known_error": "In our tests on 28 metals, its plasma frequencies missed the measured ones by 13% in the median and were mostly too high, most of all in the magnets Fe and FeSn, at 1.7 and 2.6 times the measured."}, "notes": ["BoltzTraP2 interpolated the bands from 429 irreducible k-points. The sums over the Fermi surface are at 300 K, without spin–orbit coupling. The plasma frequency is Drude's, unscreened. All electrons are taken to have one mean free path λ, which isn't calculated. Correlations that make electrons heavier are left out."], "structure": {"cell": {"a": 2.902, "b": 13.033, "c": 4.283}, "sites": [["Rh", "4c", 0, 0.0832, 0.25], ["Rh", "4c", 0, 0.7717, 0.25], ["Al", "4c", 0, 0.4255, 0.25]], "relaxed_in": "r²SCAN", "starting_structure": "a calculated one from the Alexandria database"}, "values": {"plasma_frequency_eV": 4.58, "rms_fermi_velocity_1e5_m_per_s": 4.09, "resistivity_times_mean_free_path_1e-16_ohm_m2": 10.1, "lowest_plasma_frequency_eV": 3.55, "highest_plasma_frequency_eV": 5.26, "resistivity_times_mean_free_path_along_best_axis_1e-16_ohm_m2": 7.74, "resistivity_times_mean_free_path_along_worst_axis_1e-16_ohm_m2": 16.8}, "ground_state": {"method": "r²SCAN", "program": "dft", "energy_above_hull_meV_per_atom": 78, "magnetic_order": "none"}, "notes_on_the_results": {"notes": ["The plasma frequency is 5.26 eV along a, 4.77 along c and 3.55 along b, with a root mean square of 4.58. On their own k-mesh, these sums have 0.65 states per eV and atom at the Fermi level.", "The resistivity times λ is 7.74 × 10⁻¹⁶ Ω m² along a, 9.24 along c and 16.8 along b, with a harmonic mean of 10.1.", "The remaining notes are on the crystal's structure and ground state.", "Another structure of this formula, one from OQMD in space group Pnma, lies 16 meV per atom below the crystal."]}, "run_times": {"this_property": ["r²SCAN single point with band energies, 2 runs (6 atoms, 560 k-points): 12 s (bands at 320 k-points) and 18 s (bands at 170 k-points) on 4 vCPUs (Intel Xeon).", "r²SCAN single point with band energies (6 atoms, 560 k-points, bands at 429 k-points): 10 s on 16 vCPUs (AMD EPYC).", "BoltzTraP2, band interpolation and Boltzmann transport, 2 runs (6 atoms, 6 bands): 4 s (170 irreducible k-points) and 5 s (429 irreducible k-points) on 4 vCPUs (AMD EPYC).", "Together these used 5.3 vCPU-minutes."]}}